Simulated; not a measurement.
{"formula": "RbNdF4", "space_group": "Pnma", "property": "effective masses", "method": {"name": "r²SCAN without spin–orbit coupling or phonons, as the bare bands' conductivity masses, averaged over each edge's carriers at 300 K", "program": "Our DFT code and BoltzTraP2 26.3.1"}, "notes": ["A carrier's mass is the harmonic mean over directions.", "The distance to the next band is the least at one k-point, among the states within 0.1 eV of the edge.", "Real 4f levels, which are left out, can lie within the gap, and then take the place of a band edge.", "Values are capped at 50 mₑ. A heavier mass is only rough, and the interpolation's noise can make it far too light.", "Coordinates of k are in the reciprocal axes of the conventional cell.", "The remaining notes are on the crystal's structure and ground state.", "Nd is calculated as trivalent, with its 4f electrons held in the core, so their moment and levels are left out. Its PAW file is pslibrary's, regenerated with an added f projector that was set by agreement with VASP.", "The gap in r²SCAN is usually too narrow, but the 4f levels that are left out, above all Pr's and Tb's, can really lie inside a wide gap, and make the real one narrower still."], "caution": "Some of these results are doubtful; see the notes after them.", "structure": {"cell": {"a": 6.357, "b": 3.759, "c": 16.095}, "sites": [["Rb", "4c", 0.2239, 0.25, 0.2014], ["Nd", "4c", 0.2519, 0.25, 0.9432], ["F", "4c", 0.0003, 0.25, 0.0553], ["F", "4c", 0.098, 0.25, 0.8141], ["F", "4c", 0.1087, 0.25, 0.3718], ["F", "4c", 0.1335, 0.25, 0.5366]], "relaxed_in": "r²SCAN", "starting_structure": "a calculated one from the Materials Project"}, "values": {"electron_mass_mₑ": 0.66, "electron_masses_by_direction_mₑ": {"along b": 0.53, "along a": 0.64, "along c": 0.88}, "electron_density_of_states_mass_mₑ": 0.63, "effective_density_of_conduction_states_at_300_K_per_cm3": 1.3e+19, "conduction_bottom_at": "Γ", "distance_to_the_next_conduction_band_eV": 0.05, "hole_mass_mₑ": 17, "hole_masses_by_direction_mₑ": {"along b": 11, "along a": 14, "along c": "over 50"}, "hole_density_of_states_mass_mₑ": 20, "effective_density_of_valence_states_at_300_K_per_cm3": 2.3e+21, "valence_top_at": "near k = (0.37, 0.45, 0.08)", "distance_to_the_next_valence_band_eV": 0.0}, "ground_state": {"method": "r²SCAN", "program": "our DFT code", "energy_above_hull_meV_per_atom": 0, "magnetic_order_without_4f_moments": "none"}, "notes_on_the_results": {"notes": ["Holes, whose edge lies at a point near k = (0.37, 0.45, 0.08): 11.2 mₑ along b, 14.5 along a and 51 along c, with a harmonic mean of 16.9. Their density-of-states mass, with all bands and valleys, is 20.3 mₑ. At the edge's own wavevector, the next band lies 0.02 eV lower. Among the states within 0.1 eV of the edge, that vertical distance falls to zero."], "on_the_method": {"known_error": "We have no test on bands as narrow as its holes', whose masses depend strongly on the functional, and whose real carriers often hop as small polarons."}}, "run_times": {"this_property": ["Our DFT code, r²SCAN single point with band energies, 5 runs (24 atoms, 24 k-points): from 18 s (bands at 36 k-points) to 55 s (bands at 320 k-points) on 16 vCPUs (Intel Xeon), summing to 2.6 min.", "Our DFT code, r²SCAN single point with band energies, 2 runs (24 atoms, 24 k-points): 18 s (bands at 1 k-point) and 29 s (bands at 14 k-points) on 4 vCPUs (Intel Xeon).", "BoltzTraP2, band interpolation and Boltzmann transport (24 atoms, 15 bands, 286 irreducible k-points): 11 s on 4 vCPUs (AMD EPYC).", "Together these used 46 vCPU-minutes."]}}